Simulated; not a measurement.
{"formula": "Tb2ReB6", "space_group": "Pbam", "property": "orbital make-up of the electronic states", "method": {"name": "r²SCAN, with Löwdin's projections of the states", "program": "our DFT code", "known_error": "In our tests on 61 crystals, our DFT code and VASP agreed within 0.05 eV on a centre and 1 point on a share nine times in ten, but another choice of orbitals often changes a share by 10 to 60% of itself, and typically moves a centre by 0.1 eV, or by 0.3 for an early metal's d and 0.7 for a metal's p."}, "notes": ["Our DFT code projects the states on free atoms' orbitals, made orthogonal by Löwdin's method, and our own script averages over energy, so counts and shares are approximate.", "A shell's centre is the mean energy of the middle 80% of its filled states, over all its element's atoms, and its marks are the means around their 10% and 90% points. Its count includes its share of the bonds, so a formally empty shell has one too.", "Energies are from the Fermi level, and states are counted down to −12 eV, or −17 for Tb 5d and B 2p. A shell may have gaps between its marks, so its centre is a mean and needn't be a level. Weight in a distant band can pull a mark far out, and the centre too.", "Densities of states are of both spins, and are converged to about 5%, except beside narrow peaks and in dips. Those at the Fermi level are averaged over about 0.1 eV, so beside a steep edge they take in its tail.", "The rest of the states lies in shells that aren't named, such as most elements' outer s, or in no orbital, as between the atoms. Most metals' empty p shells aren't projected on, so their neighbours' counts and shares take in part of that weight.", "The d shell of Tb is wide enough to take in part of the neighbours' states, so its weight in the filled states and at the Fermi level can be too high.", "These states are calculated without spin–orbit coupling, which would split Re 5d.", "The remaining notes are on the crystal's structure and ground state.", "Tb is calculated as trivalent, with its 4f electrons held in the core, so their moment and levels are left out. Its PAW file is pslibrary's, regenerated with an added f projector that was set by agreement with VASP.", "The ground state's values with spin–orbit coupling are our DFT code's without it, plus the changes that VASP finds in r²SCAN, since our DFT code can't add it with our PAW files that hold 4f electrons in the core."], "values": {"filled_shells": {"Tb 5d": {"electrons_per_atom": 2.1, "centre_eV": -3.39, "lower_mark_eV": -8.8, "upper_mark_eV": -0.7}, "Re 5d": {"electrons_per_atom": 5.7, "centre_eV": -2.45, "lower_mark_eV": -6.6, "upper_mark_eV": -0.4}, "B 2p": {"electrons_per_atom": 2.4, "centre_eV": -3.76, "lower_mark_eV": -8.4, "upper_mark_eV": -1.2}}, "states_at_the_fermi_level_per_eV_per_atom": 0.18, "mean_states_per_eV_per_atom_in_ranges_from_the_fermi_level": {"−1.5 to 0 eV": 0.39, "−0.3 to 0 eV": 0.3, "0 to 0.3 eV": 0.13, "0 to 1.5 eV": 0.11}, "shares_at_the_fermi_level_percent": {"Re 5d": 47, "B 2p": 30, "Tb 5d": 18, "the rest": 4}, "states_at_the_fermi_level_per_eV_per_atom_of_its_element": {"Tb 5d": 0.15, "Re 5d": 0.77, "B 2p": 0.083}}, "structure": {"cell": {"a": 9.19, "b": 11.574, "c": 3.696}, "sites": [["Tb", "4g", 0.0577, 0.1306, 0], ["Tb", "4g", 0.1762, 0.4141, 0], ["Re", "4g", 0.138, 0.6791, 0], ["B", "4h", 0.0171, 0.2884, 0.5], ["B", "4h", 0.0533, 0.5675, 0.5], ["B", "4h", 0.1002, 0.9719, 0.5], ["B", "4h", 0.1306, 0.8137, 0.5], ["B", "4h", 0.2094, 0.2346, 0.5], ["B", "4h", 0.248, 0.5821, 0.5]], "relaxed_in": "r²SCAN", "starting_structure": "a calculated one from the Materials Project"}, "ground_state": {"method": "r²SCAN", "program": "our DFT code", "energy_above_hull_meV_per_atom": 0, "magnetic_order_without_4f_moments": "none"}, "notes_on_the_results": {"notes": ["Within 1.5 eV of the Fermi level the density of states, per eV and atom and averaged over about 0.1 eV, is highest (0.55) at the lower end of that range. Within 1.5 eV of the Fermi level it is lowest (0.080) at +0.95 eV."]}, "run_times": {"this_property": ["Our DFT code, r²SCAN single point with density of states (36 atoms, 120 k-points, 756-point k-mesh for the density of states): 97 s on 16 vCPUs (AMD EPYC)."]}}